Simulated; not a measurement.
{"formula": "RbNpF5", "space_group": "C2/c", "property": "band gap", "method": {"name": "HSE06, without phonons or spin–orbit coupling", "program": "dft", "known_error": "We have no test on such magnets, and in our tests on four magnetic dioxides of actinides HSE06 missed the measured gap by 0.3 eV on average."}, "notes": ["Spin–orbit coupling, which is left out, splits a partly filled f shell, and may change this gap markedly.", "Coordinates of k are in the reciprocal axes of the conventional cell.", "The remaining notes are on the crystal's structure and ground state.", "A partly filled 5f shell has several states in r²SCAN, and a calculation can end in one that is up to 0.1 eV per atom above the lowest, with another gap and another ranking of the magnetic orders.", "The ground state's moments on neptunium are the spins alone, without the orbital moments that spin–orbit coupling brings. The real moments on neptunium, and their order, may be quite different, or they may vanish.", "r²SCAN puts the filled 5f levels of neptunium too high and the empty ones too low, so the real gap may be much wider than r²SCAN's, as it was by 1.5 to 2 eV in our tests of three dioxides.", "r²SCAN can choose the wrong magnetic order, or give one to a crystal that really has none."], "values": {"band_gap_eV": 4.11, "gap_type": "direct", "valence_top_at": "zone-boundary point k = (1, 0, 0)", "conduction_bottom_at": "zone-boundary point k = (1, 0, 0)", "least_direct_gap_eV": 4.11, "band_gap_with_spin_orbit_eV": null}, "structure": {"cell": {"a": 10.699, "b": 7.79, "c": 9.022, "beta": 114.74}, "sites": [["Rb", "4e", 0, 0.4747, 0.25], ["Np", "4a", 0, 0, 0], ["F", "4e", 0, 0.0444, 0.25], ["F", "8f", 0.0059, 0.2735, 0.9795], ["F", "8f", 0.217, 0.0089, 0.6087]], "relaxed_in": "r²SCAN", "starting_structure": "a calculated one from the Alexandria database"}, "ground_state": {"method": "r²SCAN", "program": "dft", "energy_above_hull_meV_per_atom": 72, "band_gap_eV": 1.94, "band_gap_with_spin_orbit_eV": 1.85, "magnetic_order": "antiferromagnetic"}, "notes_on_the_results": {"notes": ["HSE06 with spin–orbit coupling isn't set up here for magnets. The change that the coupling makes in r²SCAN would leave a gap of 4.02 eV, but what it does to this partly filled shell there needn't hold in HSE06."]}, "run_times": {"this_property": ["HSE06 single point with band energies, 2 runs (14 atoms, 30 k-points, spin-polarised): 5.7 min (bands at 6 k-points) and 2.0 h (bands at 4 k-points) on 16 vCPUs.", "PBEsol+U single point, 2 runs (14 atoms, 9 k-points, spin-polarised): 10 s to 2.2 min each on 4 vCPUs (Intel Xeon).", "PBEsol+U search for the lowest filling of the orbitals (14 atoms, 9 k-points, spin-polarised, light settings): 2.6 min on 4 vCPUs (Intel Xeon).", "Together these used 33 vCPU-hours."]}}